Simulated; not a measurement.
{"material": "amorphous Ta₅₀Y₅₀ oxide", "nominal_atomic_percent": {"O": 66.67, "Ta": 16.67, "Y": 16.67}, "how_its_cells_were_made": "The learned potential PET-MAD-S 1.6 cooled 6 melts of about 102 atoms (starting temperature 4100 to 4400 K) at 89 to 98 K/ps, with its pressure corrected to DFT's, to 45% of their starting temperature, and then to 300 K in a few ps. VASP, in r²SCAN+rVV10 without spin, then relaxed each glass's atoms and volume at 0 K. Springs kept the hot anions from pairing. So fast a quench leaves more disorder than a real glass has, and the composition may really crystallise or unmix.", "cells": 6, "density": {"method": "The volume that VASP's r²SCAN+rVV10 gave after the learned potential's quench.", "known_error": "It was 4% from the measured density (root mean square) in 45 oxide glasses and dense films.", "g_per_cm3": 6.9}, "thermal_conductivity": {"method": "Calculated by the harmonic theory of Allen and Feldman, in r²SCAN+rVV10 without spin, by our plane-wave PAW DFT code. That relaxed each cell's atoms again at its volume, to 0.003 eV/Å, and found its force constants by perturbation theory, at 500 eV and Γ. They were interpolated to 4×4×4 wavevectors, with the long-ranged forces of the Born charges. A mode's diffusivity sums its couplings to the others by the heat flux, and we gave that sum's delta function a Gaussian's standard deviation of 1 meV, which is four spacings of the lower half of the modes. The modes have Bose–Einstein statistics, and the structure is frozen at every temperature. Anharmonicity, the long free paths of sound waves, any electrons' heat and a film's interfaces are left out.", "known_error": "It usually reads low, and it failed its check on films. For about 55 bulk oxide glasses at room temperature, it gave a median 0.8 of the measured value, and 0.65 to 1.1 for eight in ten. About a quarter of those were measured as diffusivities, which we multiplied by our own heat capacities. For 19 oxide and nitride films the median was 0.8 too, but that range was 0.5 to 1.6, and it predicted the changes between one laboratory's films no better than assuming none. In–Zn and In–Ga–Zn oxides read 0.45 to 0.75, and no oxide of Hf or Zr could be checked. Other temperatures are nearly unchecked, and the cold values can be much lower still, as Si₃N₄'s was at 100 K.", "numerical_tests": "In tests on three to fourteen oxide cells each, other k-points, a higher cutoff or HSE06 moved the value at 300 K by under 2%. Twice the atoms moved Al₂O₃'s by 2%, and SiO₂'s by −1 ± 8%. VASP's force constants, with our own sum, agreed within 3% in two cells.", "cautions": ["Some of these results are doubtful; see the notes after them."], "at_300_k_w_per_m_k": 0.776, "its_standard_error_over_the_cells": 0.02, "by_cell_at_300_k_w_per_m_k": {"1": 0.787, "2": 0.788, "3": 0.842, "4": 0.721, "5": 0.78, "6": 0.737}, "thermal_diffusivity_at_300_k_mm2_per_s": 0.33, "by_temperature_w_per_m_k": {"100 K": 0.411, "150 K": 0.553, "200 K": 0.653, "250 K": 0.725, "300 K": 0.776, "400 K": 0.84, "500 K": 0.875, "600 K": 0.896}, "notes_on_the_results": {"cautions": ["In cells 2, 3 and 6, some interpolated modes away from Γ are imaginary, and are left out."]}}, "minimum_thermal_conductivity": {"method": "Cahill and Pohl's formula, for comparison, with the speeds of sound from Voigt's averages of VASP's r²SCAN+rVV10 elastic constants. For those a learned potential proposed how the ions follow a strain.", "known_error": "For about 75 oxides and nitrides, the value at 300 K was a median 1.0 times the measured one, and 0.7 to 1.6 for eight in ten. Such cells' Young's moduli average about a fifth under the measured ones, so the speeds are probably a tenth low.", "longitudinal_and_transverse_speeds_km_per_s": [4.69, 2.44], "at_300_k_w_per_m_k": 0.86, "at_high_temperature_w_per_m_k": 0.95}, "thermodynamics": {"method": "Our harmonic sums over the same r²SCAN+rVV10 modes of our DFT code, at constant volume.", "known_error": "They weren't checked against measurements. They leave out anharmonicity, expansion, the glass transition and the configurational entropy.", "heat_capacity_j_per_g_k": {"100 K": 0.148, "150 K": 0.218, "200 K": 0.272, "250 K": 0.312, "300 K": 0.341, "400 K": 0.378, "500 K": 0.4, "600 K": 0.413}, "vibrational_entropy_at_300_k_j_per_k_and_mole_of_atoms": 20.7, "zero_point_energy_mev_per_atom": 67.1}, "vibrations": {"method": "Our sums over the same harmonic r²SCAN+rVV10 modes and Allen–Feldman diffusivities of our DFT code, with the cells pooled. A participation ratio is 1 where all atoms share a mode's energy equally.", "known_error": "They weren't checked against measurements. In four cells of various glasses, VASP's wavenumbers agreed within about 5 cm⁻¹ (root mean square). So small a cell describes the lowest band poorly, and overstates a localised mode's participation ratio.", "columns": ["per cent of the modes", "their mean diffusivity in mm²/s", "per cent of the conductivity at 300 K", "their mean participation ratio at Γ", "per cent of the infrared intensity at Γ, by the Born charges of every cell"], "by_wavenumber_per_cm": {"0 to 50": [2.2, 0.823, 7.1, 0.22, 0.3], "50 to 100": [8.1, 0.501, 15.9, 0.26, 1.0], "100 to 150": [9.7, 0.4, 15.0, 0.3, 2.1], "150 to 200": [9.6, 0.34, 12.3, 0.35, 4.0], "200 to 250": [9.4, 0.294, 10.0, 0.38, 6.4], "250 to 300": [8.4, 0.276, 8.0, 0.38, 9.7], "300 to 350": [7.1, 0.271, 6.3, 0.35, 12.1], "350 to 400": [6.8, 0.27, 5.6, 0.32, 11.7], "400 to 450": [6.4, 0.262, 4.8, 0.29, 8.5], "450 to 500": [5.5, 0.242, 3.5, 0.25, 6.8], "500 to 550": [4.8, 0.237, 2.8, 0.22, 7.1], "550 to 600": [4.4, 0.224, 2.1, 0.19, 6.2], "600 to 650": [4.3, 0.262, 2.2, 0.21, 8.5], "650 to 700": [3.8, 0.267, 1.8, 0.21, 7.0], "700 to 750": [2.5, 0.311, 1.2, 0.21, 3.9], "750 to 800": [2.1, 0.222, 0.7, 0.16, 1.6], "800 to 850": [2.7, 0.105, 0.4, 0.12, 1.7], "850 to 900": [1.5, 0.057, 0.1, 0.08, 0.9], "900 to 950": [0.5, 0.029, 0.0, 0.05, 0.4], "950 to 1000": [0.1, 0.035, 0.0, 0.03, 0.1]}}, "dielectric_response": {"method": "Perturbation theory in r²SCAN+rVV10 by our DFT code, on a shifted 2×2×2 mesh, with the ions' part from the harmonic modes at Γ. One soft mode can dominate that part in a cell, so these are medians over every cell.", "known_error": "These weren't themselves checked against measurements. In 356 oxide cells both constants were a median 2% above those of a method in VASP, whose static constant erred by about 25% against measured oxides. That one was 1.6 to 1.8 times too high for five of nine films with much La or Zr, and only 0.4 to 0.6 of the four highest measured constants, those of Nb₂O₅, SrTa₂O₆, LaLuO₃ and a bismuth borate.", "electronic_dielectric_constant": 4.13, "static_dielectric_constant": 21.5, "mean_born_charges_e": {"O": -2.39, "Ta": 5.6, "Y": 3.99}}, "run_times": ["r²SCAN+rVV10 relaxation, perturbation theory with a field and Allen–Feldman sums in our DFT code, 6 runs (102 atoms): 546 to 677 s each on 16 vCPUs (AMD EPYC)."]}